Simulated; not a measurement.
{"formula": "Y2Fe9Al8", "space_group": "R-3m", "property": "a calculation that gave no result", "of": {"calculation": "magnetocrystalline anisotropy", "settings": {"functional": "r2SCAN", "self-consistent": false}}, "method": {"name": "magnetocrystalline anisotropy, for the crystal as relaxed in r²SCAN", "program": "dft"}, "notes": ["The remaining notes are on the crystal's structure and ground state.", "r²SCAN puts the magnetic metals Cr, Fe and Co too low in energy beside many of their compounds, so one that has been made can seem unstable, most of all where that element is among its competing phases.", "r²SCAN can give a metal moments that are too large, or that the real one lacks, and can choose the wrong order."], "structure": {"cell": {"a": 8.723, "c": 12.625}, "sites": [["Y", "6c", 0, 0, 0.3571], ["Fe", "9d", 0.5, 0, 0.5], ["Fe", "18h", 0.1665, 0.8335, 0.1716], ["Al", "6c", 0, 0, 0.1173], ["Al", "18f", 0.312, 0, 0]], "relaxed_in": "r²SCAN", "starting_structure": "a guess, made by putting other elements into another crystal's structure, and relaxing or resizing it with learned potentials"}, "ground_state": {"method": "r²SCAN", "program": "dft", "energy_above_hull_meV_per_atom": 11, "magnetic_order": "ferromagnetic"}, "notes_on_the_results": {"notes": ["The anisotropy is not settled, since the spins' response to spin–orbit coupling comes out unstable. An unstable response may be the method's fault, or the calculated collinear order may be no minimum."]}, "run_times": {"this_calculation": ["r²SCAN single point with force-theorem magnetic anisotropy, stopped by an error, 3 runs (19 atoms, 175 k-points, spin-polarised): 77 s to 2.8 min each on 16 vCPUs (Intel Xeon), summing to 6.1 min."]}}